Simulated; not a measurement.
{"material": "amorphous SiO₂/largely crystalline HfO₂ with an oxide layer of 75% Sc and 25% Ta", "family": "dipole layers between amorphous silica and largely crystalline hafnia", "design": {"dopant": "Ta", "codopant": "Sc", "share": 75}, "added_cations_1e14_per_cm2": {"Sc": 5.44, "Ta": 1.81}, "method": "Learned potentials made this structure. NEP89 quenched the two films, and PET-MAD relaxed them, and then, with every mass set to 25 u, melted the middle of the stack at 5000 K, held it at 3200 K for 4.5 ps, cooled it to 1400 K in 9 ps and then to 100 K, and relaxed it. r²SCAN at 500 eV (PAW, Γ point, dipole correction) then relaxed it for up to 12 steps, towards 0.12 eV/Å. Atoms tagged 0 stayed where the potentials put them, and those tagged 2 moved as one body. The undoped stacks' and crystalline oxides' values were calculated beforehand in the DFT code, with the same PAW files. A threshold shift is the vacuum step of a blank, which is the same stack with a layer of HfO₂, less this stack's.", "check_against_measurements": "This method missed its check: for six elements, differences between mean shifts were 0.32 V off, where 0.25 was allowed and predicting no change gives 0.44. That supports a large change's direction, and not its size. The other quantities are unchecked. Measured with Sc alone, in other stacks: −0.05 V for a whole film of its oxide, with fixed charge taken out (Adachi et al., ECS Transactions 11(4), 157, 2007).", "limits": "There is no silicon channel, gate metal or fixed charge, and the layer was put at the interface by hand. The potentials have no explicit long-range electrostatics. PET-MAD's energies favour large dipoles more than r²SCAN's do, so it probably exaggerates differences between layers. The slab's free faces can set its gap. The melt's height is fixed by an assumed volume for each oxide, which the added thickness mostly repeats.", "note": "This is one small glass. Its step scatters from glass to glass by 0.6 to 1.2 V, depending on the layer, so only the mean of many is a prediction. A state's shares are as the DFT code divides it among the atoms, and another division would give other shares.", "zero_of_the_shifts": "The blank only adds HfO₂ to HfO₂, which should shift nothing, yet its vacuum step lies 0.26 ± 0.05 V from that of the stack with no layer, for an unknown cause. So the zero of these shifts is unsure by about that much, and those from the blank were mostly more negative than the measured ones. This layer's mean shift is negative from the blank and positive from the stack with no layer, so the calculation doesn't show which way it moves a threshold.", "threshold_shift_of_all_cells_V": {"mean": -0.131, "standard_error": 0.081, "cells": 126, "mean_from_the_stack_with_no_layer": 0.129}, "r2SCAN": {"vacuum_step_hafnia_less_silica_eV": -3.021, "slab_gap_eV": 2.893, "highest_filled_state_shares": {"O": 0.95, "Si": 0.03, "Hf": 0.0, "Ta": 0.0, "Sc": 0.02}, "lowest_empty_state_shares": {"O": 0.39, "Si": 0.0, "Hf": 0.61, "Ta": 0.0, "Sc": 0.0}, "threshold_shift_V": 1.754, "largest_force_left_eV_per_angstrom": 0.075, "dopants": {"Sc": {"effective_coordination_number": 4.32, "oxygen_bond_angstrom": 2.033, "share_of_its_oxygens_on_Si": 0.59, "share_of_its_oxygens_on_Hf": 0.36}, "Ta": {"effective_coordination_number": 4.93, "oxygen_bond_angstrom": 1.937, "share_of_its_oxygens_on_Si": 0.09, "share_of_its_oxygens_on_Hf": 0.73}}, "Si_O_Si_bridges": 39, "oxygens_on_one_Si": 18, "O_O_bonds": 0}, "structure_from_the_learned_potentials": {"cell_angstrom": [10.5, 10.5, 29.0], "elements": "O O Si O O O O O O Si Si O Si Si Si O O O Si O O O Si O O O Si Si O O Si O O O Si O Si O O Si O O O O O Si O Si O Si Si O O Si Si Si O O O O O Si O O O O Si Si O O O O Hf O O Hf Hf O O Hf O O O Hf O O O O O O O O O Hf O O O Hf Hf O O Hf O Hf O O Hf O Hf O Hf O O O Hf O Hf Hf O O O O O Hf Hf O Hf Hf Hf Hf O O O O O O Hf O O O O Hf O O Ta Sc O O O O Sc O O Ta O Sc O Sc O Sc O O Sc O O O", "tags": "0111101110000010111110111110000101101110001000100110001101101110110101012112212111112221121122221122211112222121211112222211211211111122112222221111111111111111111111", "positions_angstrom": [[4.499, 5.243, 8.045], [1.566, 2.372, 9.941], [3.491, 10.144, 16.406], [8.405, 2.861, 12.962], [2.426, 8.938, 16.366], [5.368, 9.921, 7.875], [6.503, 4.838, 13.102], [7.952, 0.156, 12.382], [10.09, 5.762, 10.577], [0.792, 3.009, 8.696], [7.914, 2.068, 6.422], [8.447, 5.785, 8.555], [2.76, 0.124, 5.681], [0.438, 2.083, 5.911], [9.033, 4.81, 9.806], [2.792, 8.955, 5.268], [1.52, 7.078, 11.748], [6.746, 7.951, 12.508], [9.889, 1.13, 15.601], [7.852, 4.38, 10.84], [9.522, 7.161, 12.83], [0.823, 3.657, 5.526], [5.658, 7.737, 11.248], [6.1, 1.338, 9.803], [5.549, 9.957, 13.425], [6.164, 2.554, 12.002], [1.163, 1.642, 11.388], [3.788, 9.513, 8.069], [1.086, 4.467, 7.977], [6.609, 2.054, 5.416], [2.963, 7.455, 6.099], [5.725, 6.499, 10.21], [4.731, 3.863, 5.791], [1.691, 0.149, 11.606], [4.66, 5.308, 9.646], [4.02, 1.155, 5.263], [3.01, 6.491, 11.743], [6.684, 6.648, 14.876], [4.111, 7.744, 11.876], [8.201, 5.135, 7.098], [9.337, 1.757, 5.668], [6.716, 5.608, 6.529], [0.379, 5.102, 13.114], [8.079, 3.522, 7.126], [2.84, 0.066, 7.3], [6.01, 0.874, 8.291], [3.264, 5.758, 10.325], [5.057, 2.26, 5.949], [9.622, 5.495, 6.328], [9.035, 1.396, 12.658], [5.202, 2.324, 10.747], [3.342, 8.028, 7.576], [1.396, 0.926, 5.221], [5.08, 5.308, 6.516], [0.098, 6.308, 11.995], [7.244, 3.73, 12.22], [7.493, 1.018, 7.612], [10.017, 1.503, 11.401], [5.006, 3.813, 10.106], [1.676, 6.366, 6.115], [5.053, 9.621, 16.445], [4.166, 2.258, 15.472], [9.794, 3.465, 9.302], [4.261, 6.503, 5.718], [3.467, 9.498, 9.622], [9.136, 2.061, 18.999], [0.707, 5.04, 6.465], [6.687, 9.674, 12.31], [0.707, 1.94, 7.493], [1.616, 2.63, 12.583], [5.08, 1.998, 7.562], [5.84, 4.674, 16.248], [9.054, 4.724, 22.24], [5.466, 10.428, 19.937], [7.482, 9.345, 15.707], [3.803, 2.137, 23.345], [7.303, 2.138, 23.347], [3.82, 5.266, 18.061], [5.552, 6.086, 23.72], [1.959, 8.822, 18.517], [0.162, 9.72, 18.411], [9.02, 7.136, 16.198], [1.249, 7.039, 17.684], [8.967, 8.851, 17.163], [0.299, 8.861, 21.964], [9.056, 3.282, 23.769], [3.802, 8.86, 21.961], [7.572, 4.687, 18.11], [4.091, 2.968, 19.388], [3.807, 6.138, 21.762], [2.088, 4.882, 16.047], [10.041, 10.112, 16.084], [7.297, 8.859, 21.962], [9.047, 9.973, 22.247], [7.301, 6.14, 21.762], [9.048, 0.838, 23.72], [2.116, 4.933, 19.973], [0.299, 6.139, 19.517], [5.55, 9.976, 22.25], [7.307, 3.61, 21.954], [2.052, 3.279, 23.763], [0.186, 0.806, 19.638], [3.855, 3.413, 14.408], [5.474, 3.841, 18.139], [6.454, 2.035, 18.212], [0.303, 6.14, 21.76], [5.555, 4.726, 22.239], [5.551, 0.841, 23.726], [0.3, 7.383, 23.35], [8.984, 10.307, 20.237], [3.801, 7.384, 23.35], [1.956, 7.471, 20.026], [9.047, 8.528, 23.774], [5.664, 4.986, 19.953], [9.32, 3.362, 17.331], [9.162, 7.357, 19.008], [7.483, 6.212, 19.627], [0.301, 2.137, 23.344], [2.05, 6.084, 23.716], [3.805, 3.608, 21.952], [2.051, 0.838, 23.717], [0.299, 0.889, 21.761], [5.757, 7.535, 20.033], [7.428, 0.942, 19.619], [7.297, 7.384, 23.351], [0.289, 4.491, 18.143], [2.299, 3.856, 18.074], [2.05, 9.971, 22.245], [5.662, 8.789, 18.537], [3.802, 6.402, 19.717], [3.825, 2.851, 16.969], [3.315, 5.475, 12.974], [9.1, 5.086, 20.205], [8.463, 1.745, 16.204], [3.809, 0.889, 21.763], [2.051, 8.527, 23.773], [3.554, 1.158, 19.676], [3.252, 0.864, 15.389], [7.298, 0.89, 21.764], [0.303, 3.609, 21.95], [5.548, 8.531, 23.779], [2.055, 4.723, 22.239], [9.051, 6.086, 23.718], [5.554, 3.284, 23.765], [2.373, 6.769, 16.022], [6.786, 0.659, 16.374], [0.305, 2.293, 16.356], [9.896, 1.096, 14.003], [3.872, 7.951, 18.362], [1.706, 2.097, 19.088], [5.033, 5.2, 14.32], [5.689, 1.832, 15.377], [3.334, 0.057, 17.995], [7.414, 5.85, 16.372], [8.82, 4.666, 15.771], [5.873, 8.487, 14.797], [2.028, 10.244, 20.161], [3.51, 10.126, 11.398], [5.928, 9.343, 10.84], [2.003, 4.039, 13.732], [6.824, 7.225, 17.73], [3.932, 1.517, 11.209], [9.854, 6.275, 14.509], [4.109, 7.01, 15.222], [1.149, 7.12, 14.771], [7.409, 9.976, 18.179]]}, "structure_after_r2SCAN": {"cell_angstrom": [10.5, 10.5, 29.0], "elements": "O O Si O O O O O O Si Si O Si Si Si O O O Si O O O Si O O O Si Si O O Si O O O Si O Si O O Si O O O O O Si O Si O Si Si O O Si Si Si O O O O O Si O O O O Si Si O O O O Hf O O Hf Hf O O Hf O O O Hf O O O O O O O O O Hf O O O Hf Hf O O Hf O Hf O O Hf O Hf O Hf O O O Hf O Hf Hf O O O O O Hf Hf O Hf Hf Hf Hf O O O O O O Hf O O O O Hf O O Ta Sc O O O O Sc O O Ta O Sc O Sc O Sc O O Sc O O O", "tags": "0111101110000010111110111110000101101110001000100110001101101110110101012112212111112221121122221122211112222121211112222211211211111122112222221111111111111111111111", "positions_angstrom": [[4.499, 5.243, 8.045], [1.596, 2.379, 9.93], [3.578, 10.216, 16.454], [8.497, 2.878, 12.993], [2.525, 9.0, 16.422], [5.368, 9.921, 7.875], [6.584, 4.827, 13.17], [8.023, 0.168, 12.408], [10.14, 5.817, 10.562], [0.792, 3.009, 8.696], [7.914, 2.068, 6.422], [8.447, 5.785, 8.555], [2.76, 0.124, 5.681], [0.438, 2.083, 5.911], [9.072, 4.848, 9.809], [2.792, 8.955, 5.268], [1.596, 7.118, 11.743], [6.813, 7.983, 12.49], [9.989, 1.184, 15.606], [7.924, 4.446, 10.896], [9.614, 7.281, 12.799], [0.823, 3.657, 5.526], [5.713, 7.787, 11.236], [6.126, 1.356, 9.797], [5.651, 9.991, 13.484], [6.271, 2.569, 11.99], [1.215, 1.674, 11.384], [3.788, 9.513, 8.069], [1.086, 4.467, 7.977], [6.609, 2.054, 5.416], [2.963, 7.455, 6.099], [5.769, 6.561, 10.185], [4.731, 3.863, 5.791], [1.771, 0.2, 11.656], [4.715, 5.343, 9.635], [4.02, 1.155, 5.263], [3.084, 6.532, 11.749], [6.792, 6.709, 14.896], [4.181, 7.779, 11.889], [8.201, 5.135, 7.098], [9.337, 1.757, 5.668], [6.716, 5.608, 6.529], [0.415, 5.198, 13.127], [8.079, 3.522, 7.126], [2.84, 0.066, 7.3], [6.01, 0.874, 8.291], [3.329, 5.774, 10.349], [5.057, 2.26, 5.949], [9.622, 5.495, 6.328], [9.11, 1.406, 12.668], [5.28, 2.372, 10.748], [3.342, 8.028, 7.576], [1.396, 0.926, 5.221], [5.08, 5.308, 6.516], [0.158, 6.378, 11.966], [7.334, 3.748, 12.249], [7.493, 1.018, 7.612], [10.074, 1.496, 11.402], [5.114, 3.871, 10.124], [1.676, 6.366, 6.115], [5.14, 9.699, 16.493], [4.225, 2.331, 15.513], [9.813, 3.482, 9.332], [4.261, 6.503, 5.718], [3.483, 9.516, 9.628], [9.233, 2.122, 18.997], [0.707, 5.04, 6.465], [6.748, 9.702, 12.326], [0.707, 1.94, 7.493], [1.633, 2.704, 12.563], [5.08, 1.998, 7.562], [5.918, 4.756, 16.286], [9.144, 4.84, 22.286], [5.564, 10.519, 19.982], [7.562, 9.394, 15.757], [3.892, 2.253, 23.391], [7.392, 2.254, 23.393], [3.906, 5.349, 18.106], [5.641, 6.202, 23.766], [2.046, 8.903, 18.564], [0.253, 9.804, 18.46], [9.116, 7.199, 16.237], [1.334, 7.12, 17.727], [9.052, 8.919, 17.189], [0.388, 8.976, 22.01], [9.145, 3.398, 23.815], [3.892, 8.976, 22.007], [7.67, 4.764, 18.145], [4.194, 3.049, 19.435], [3.896, 6.254, 21.808], [2.157, 4.964, 16.106], [10.136, 10.176, 16.128], [7.386, 8.974, 22.008], [9.137, 10.088, 22.293], [7.39, 6.256, 21.808], [9.138, 0.954, 23.766], [2.2, 5.017, 20.023], [0.386, 6.216, 19.539], [5.64, 10.092, 22.296], [7.396, 3.725, 22.0], [2.141, 3.395, 23.809], [0.277, 0.892, 19.668], [3.889, 3.477, 14.451], [5.565, 3.919, 18.166], [6.55, 2.12, 18.234], [0.392, 6.256, 21.806], [5.645, 4.842, 22.284], [5.641, 0.957, 23.772], [0.389, 7.499, 23.396], [9.077, 10.408, 20.29], [3.89, 7.5, 23.396], [2.036, 7.553, 20.071], [9.136, 8.644, 23.82], [5.758, 5.074, 19.994], [9.412, 3.43, 17.316], [9.25, 7.435, 19.041], [7.572, 6.295, 19.659], [0.39, 2.252, 23.39], [2.14, 6.2, 23.762], [3.894, 3.724, 21.998], [2.14, 0.953, 23.763], [0.388, 1.005, 21.806], [5.867, 7.631, 20.078], [7.526, 1.029, 19.643], [7.387, 7.5, 23.397], [0.367, 4.552, 18.186], [2.38, 3.936, 18.105], [2.14, 10.087, 22.291], [5.765, 8.867, 18.577], [3.89, 6.481, 19.752], [3.899, 2.931, 17.013], [3.383, 5.535, 12.999], [9.187, 5.182, 20.256], [8.562, 1.799, 16.212], [3.898, 1.005, 21.809], [2.14, 8.643, 23.819], [3.651, 1.243, 19.708], [3.319, 0.935, 15.441], [7.388, 1.006, 21.809], [0.392, 3.725, 21.996], [5.637, 8.646, 23.825], [2.144, 4.839, 22.284], [9.141, 6.202, 23.764], [5.643, 3.4, 23.811], [2.446, 6.843, 16.048], [6.874, 0.732, 16.393], [0.401, 2.368, 16.336], [9.976, 1.1, 14.011], [3.967, 8.041, 18.437], [1.806, 2.172, 19.111], [5.101, 5.244, 14.339], [5.752, 1.915, 15.432], [3.422, 0.137, 18.038], [7.507, 5.921, 16.403], [8.908, 4.735, 15.793], [5.939, 8.531, 14.841], [2.122, 10.334, 20.209], [3.588, 10.199, 11.386], [5.946, 9.41, 10.875], [2.047, 4.096, 13.71], [6.921, 7.308, 17.768], [3.997, 1.601, 11.241], [9.905, 6.414, 14.481], [4.196, 7.073, 15.266], [1.233, 7.196, 14.791], [7.513, 10.066, 18.218]]}, "run_times": ["melt and quench of 2 cells with the learned potential PET-MAD, 64 runs (166 atoms): 2,144 to 5,477 s each on 4 vCPUs (AMD EPYC, Intel Xeon).", "r²SCAN relaxation, 127 runs (166 atoms): 121 to 1,001 s each on 16 vCPUs (AMD EPYC, Intel Xeon).", "HSE06 single point, 4 runs (166 atoms): 422 to 528 s each on 16 vCPUs (AMD EPYC)."]}